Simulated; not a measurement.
{"material": "Pm-3m HoRh(100) on Im-3m Cs(100)", "family": "joints between two conductors", "design": {"substrate": "Cs", "film": "HoRh", "fit": 1}, "method": "One abrupt interface between two stoichiometric slabs in vacuum, at 0 K, with the film strained to the substrate. Indices are on the axes of each space group's standard setting. Each crystal was relaxed beforehand in r²SCAN+rVV10 in VASP. The learned potential PET-MAD ranked its faces and endings, and with D3 chose the arrangement, and but for magnetic metals and some other magnets set the film's thinning and inner displacements and each slab's far face, which DFT holds as they are. r²SCAN+rVV10 in our DFT code (PAW, 480 eV, dipole correction) relaxed up to 6 Å on each side of the interface, and the same atoms of each slab alone, for up to three pairs of endings. The values are those of the pair with the highest work of separation less the cost of its two cuts, which is the potential's less what the bare slabs gain in DFT.", "check_against_measurements": {"summary": "The works were compared with published values for 30 pairs. The 6 pairs of solid elements, whose values rest on estimated surface energies, were 0.27 J/m² off (root mean square), but the 24 of a metal on a carbide, nitride or boride, mostly measured as liquid drops and then raised by 28% (the median by which the solid metals' calculated surface energies exceed their liquids' measured surface tensions), were 1.3 J/m² too high on average, and their differences hardly beat predicting none (1.15 against 1.26 J/m²). The work functions of 41 faces, nearly all of elements, were 0.31 eV off, and 0.11 eV too low on average. Works between other compounds, and the distance, are unchecked. About a fifth of the library was added after this comparison: most of its magnets, ordered alloys and semimetals, every crystal of over 24 atoms, and those with Pr, Nd or a noble gas.", "properties": {"work of separation": {"bar": "missed, with an error in a change of 1.18 J/m², against a bar of 0.45 and 1.44 for predicting no change", "least_change_taken_as_resolved": "1.45 J/m²"}, "contact potential": {"bar": "missed, with an error in a change of 0.41 eV, against a bar of 0.30 and 0.82 for predicting no change", "least_change_taken_as_resolved": "0.45 eV"}}}, "known_limit": "Where our DFT code holds a lanthanide's 4f shell in the core, it uses pslibrary's PAW files with an added f projector. That projector was set by agreement with VASP, so a repeat in VASP isn't wholly independent.", "warnings": ["The 4f electrons of Ho are held in the core, as for a trivalent atom, by pslibrary's PAW files with an added f projector that was set by agreement with VASP.", "Nothing tests how far the two crystals would react in time, or whether this interface could be grown. Other faces, endings or oxygen contents can give very different values."], "caution": "Some of these results are doubtful; see the notes after them.", "substrate": {"formula": "Cs", "space_group": "Im-3m", "lattice_lengths_A": [6.161, 6.161, 6.161], "face": "(100)", "cells_in_the_ending": 1, "outer_planes_before_relaxing": "Cs, Cs at 3.1 Å", "bare_work_function_eV": 2.04}, "film": {"formula": "HoRh", "space_group": "Pm-3m", "lattice_lengths_A": [3.374, 3.374, 3.374], "face": "(100)", "cells_in_the_ending": 1, "outer_planes_before_relaxing": "Rh, Ho at 1.7 Å", "on_the_relaxed_bare_face": "each element's outermost atom lies at a depth of 0.0 Å for Rh and 1.2 Å for Ho", "note": "The lattice lengths are the unstrained crystal's, and the bare levels the strained film's.", "bare_work_function_eV": 4.12}, "fit": "13 cells of HoRh(100) on 4 of Cs(100), with [02-3] along [001], in 151.8 Å² and 120 atoms; the film is strained by +1.3% and +1.3% in the plane and −1.2% along its normal", "values": {"work_of_separation_J_per_m2": 1.18, "shortest_distance_across_A": 3.07, "contact_potential_eV": 2.09}, "standard_errors": {}, "definitions": {"work_of_separation_J_per_m2": "The energy to part the interface into two relaxed slabs, with the film still strained.", "shortest_distance_across_A": "The shortest distance between an atom of the substrate and one of the film.", "contact_potential_eV": "The film's work function less the substrate's, on the bare faces that join."}, "search": ["the learned potential PET-MAD, with D3's dispersion, relaxed 32 placings of 2 pairs of endings, and has a work of separation of 1.18 J/m² for this one", "HoRh ends, before relaxing and in one cell of its face, in Rh, Ho at 1.7 Å", "the potential has no spin, and was given Y in place of Ho"], "other_endings": ["in the same DFT with HoRh ending in Ho, Rh at 1.7 Å, which ranks 0.69 J/m² behind: contact potential +1.34 eV and work of separation 0.49 J/m², with a bare work function of 3.38 eV for HoRh and Ho–Cs nearest across (its joined cell's furthest atom, of Cs, moved 0.36 Å)"], "bonding": "shortest distance across 3.07 Å (Rh–Cs, the film's atom first); contacts within 1.17 times their covalent radii and 0.7 Å of both atoms' shortest: Rh–Cs 11.9 per nm² at 3.07–3.65 Å", "structure": {"cell_A": [[12.321, 0.0, 0.0], [0.0, 12.321, 0.0], [0.0, 0.0, 35.84]], "symbols": "Cs Cs Cs Cs Cs Cs Cs Cs Cs Cs Cs Cs Cs Cs Cs Cs Ho Rh Ho Rh Ho Rh Ho Rh Ho Rh Ho Rh Ho Rh Ho Rh Ho Rh Ho Rh Ho Rh Ho Rh Ho Rh Ho Rh Ho Rh Ho Rh Ho Rh Ho Rh Ho Rh Ho Rh Ho Rh Ho Rh Ho Rh Ho Rh Ho Rh Ho Rh Ho Rh Ho Rh Ho Rh Ho Rh Ho Rh Ho Rh Ho Rh Ho Rh Ho Rh Ho Rh Ho Rh Ho Rh Ho Rh Ho Rh Ho Rh Ho Rh Ho Rh Ho Rh Ho Rh Ho Rh Ho Rh Ho Rh Ho Rh Ho Rh Ho Rh Ho Rh", "substrate_atoms": 16, "positions_from_the_learned_potential_A": [[3.08, 3.08, 7.07], [0.0, 6.16, 10.14], [2.65, 6.16, 14.72], [1.88, 1.73, 14.78], [3.08, 9.24, 7.07], [0.0, 12.32, 10.14], [4.33, 10.63, 14.74], [11.71, 9.06, 14.77], [9.24, 3.08, 7.07], [6.16, 6.16, 10.14], [10.59, 4.59, 14.71], [6.27, 3.1, 14.71], [9.24, 9.24, 7.07], [6.16, 12.32, 10.14], [9.5, 0.21, 14.78], [7.16, 7.64, 14.8], [2.57, 1.76, 28.77], [2.09, 4.13, 27.22], [2.57, 1.76, 25.44], [2.09, 4.13, 23.75], [2.57, 1.76, 22.09], [2.09, 4.13, 20.45], [2.5, 1.76, 18.7], [2.08, 4.12, 17.28], [7.31, 2.7, 28.77], [6.83, 5.07, 27.22], [7.31, 2.71, 25.44], [6.83, 5.08, 23.75], [7.31, 2.71, 22.09], [6.84, 5.07, 20.45], [7.25, 2.71, 18.67], [6.86, 5.1, 17.29], [4.47, 4.6, 28.77], [3.99, 6.97, 27.22], [4.47, 4.6, 25.44], [3.99, 6.97, 23.75], [4.46, 4.6, 22.09], [4.01, 6.97, 20.45], [4.46, 4.6, 18.62], [4.12, 7.02, 17.3], [12.05, 3.65, 28.77], [11.57, 6.02, 27.22], [12.05, 3.66, 25.44], [11.57, 6.03, 23.75], [12.05, 3.66, 22.09], [11.59, 6.01, 20.45], [12.02, 3.66, 18.63], [11.65, 6.08, 17.29], [9.2, 5.55, 28.77], [8.73, 7.92, 27.22], [9.21, 5.55, 25.44], [8.73, 7.92, 23.75], [9.2, 5.55, 22.09], [8.76, 7.92, 20.46], [9.23, 5.54, 18.64], [8.85, 7.94, 17.33], [6.36, 7.44, 28.77], [5.88, 9.81, 27.22], [6.36, 7.45, 25.44], [5.89, 9.82, 23.75], [6.36, 7.45, 22.09], [5.9, 9.82, 20.46], [6.42, 7.44, 18.71], [5.94, 9.82, 17.33], [3.52, 9.34, 28.77], [3.04, 11.71, 27.22], [3.52, 9.34, 25.44], [3.04, 11.71, 23.75], [3.52, 9.34, 22.09], [3.02, 11.71, 20.46], [3.55, 9.34, 18.69], [2.98, 11.71, 17.32], [1.62, 6.5, 28.77], [1.15, 8.86, 27.22], [1.62, 6.5, 25.44], [1.15, 8.87, 23.75], [1.62, 6.5, 22.09], [1.17, 8.87, 20.46], [1.67, 6.49, 18.67], [1.24, 8.87, 17.31], [11.1, 8.39, 28.77], [10.62, 10.76, 27.22], [11.1, 8.4, 25.44], [10.62, 10.76, 23.75], [11.1, 8.39, 22.09], [10.62, 10.76, 20.46], [11.16, 8.39, 18.71], [10.61, 10.75, 17.33], [8.26, 10.29, 28.77], [7.78, 0.33, 27.22], [8.26, 10.29, 25.44], [7.78, 0.34, 23.75], [8.26, 10.29, 22.09], [7.75, 0.34, 20.46], [8.26, 10.29, 18.67], [7.69, 0.33, 17.33], [5.41, 12.18, 28.77], [4.94, 2.23, 27.22], [5.41, 12.19, 25.44], [4.94, 2.23, 23.75], [5.41, 12.19, 22.09], [4.91, 2.24, 20.45], [5.37, 12.18, 18.68], [4.81, 2.19, 17.31], [0.67, 11.23, 28.77], [0.2, 1.28, 27.22], [0.68, 11.24, 25.44], [0.2, 1.29, 23.75], [0.67, 11.24, 22.09], [0.17, 1.29, 20.46], [0.65, 11.23, 18.66], [0.07, 1.25, 17.31], [10.15, 0.81, 28.77], [9.68, 3.18, 27.22], [10.15, 0.81, 25.44], [9.68, 3.18, 23.75], [10.15, 0.81, 22.09], [9.66, 3.19, 20.45], [10.1, 0.81, 18.72], [9.6, 3.12, 17.29]], "relaxed_positions_A": [[3.08, 3.08, 7.07], [0.0, 6.16, 10.14], [2.63, 6.2, 14.75], [1.9, 1.73, 14.78], [3.08, 9.24, 7.07], [0.0, 12.32, 10.14], [4.28, 10.62, 14.77], [11.7, 9.03, 14.78], [9.24, 3.08, 7.07], [6.16, 6.16, 10.14], [10.58, 4.57, 14.74], [6.29, 3.05, 14.75], [9.24, 9.24, 7.07], [6.16, 12.32, 10.14], [9.5, 0.22, 14.79], [7.18, 7.66, 14.79], [2.57, 1.76, 28.64], [2.09, 4.13, 27.09], [2.57, 1.76, 25.31], [2.09, 4.13, 23.62], [2.57, 1.76, 21.96], [2.09, 4.14, 20.38], [2.5, 1.77, 18.66], [2.06, 4.12, 17.33], [7.31, 2.71, 28.64], [6.83, 5.08, 27.09], [7.31, 2.71, 25.31], [6.83, 5.08, 23.62], [7.31, 2.71, 21.96], [6.84, 5.07, 20.38], [7.25, 2.71, 18.63], [6.87, 5.1, 17.32], [4.46, 4.6, 28.64], [3.99, 6.97, 27.09], [4.46, 4.61, 25.31], [3.99, 6.98, 23.62], [4.46, 4.61, 21.96], [4.01, 6.97, 20.38], [4.46, 4.61, 18.57], [4.11, 7.03, 17.33], [12.05, 3.65, 28.64], [11.57, 6.02, 27.09], [12.05, 3.66, 25.31], [11.57, 6.03, 23.62], [12.04, 3.66, 21.96], [11.58, 6.02, 20.38], [12.02, 3.66, 18.59], [11.66, 6.08, 17.32], [9.2, 5.55, 28.64], [8.73, 7.92, 27.09], [9.2, 5.55, 25.31], [8.73, 7.92, 23.62], [9.2, 5.55, 21.96], [8.75, 7.92, 20.39], [9.23, 5.55, 18.59], [8.85, 7.94, 17.35], [6.36, 7.45, 28.64], [5.88, 9.81, 27.09], [6.36, 7.45, 25.31], [5.88, 9.82, 23.62], [6.36, 7.45, 21.96], [5.89, 9.82, 20.4], [6.42, 7.44, 18.66], [5.94, 9.82, 17.37], [3.52, 9.34, 28.64], [3.04, 11.71, 27.09], [3.52, 9.35, 25.31], [3.04, 11.71, 23.62], [3.51, 9.34, 21.96], [3.03, 11.72, 20.4], [3.55, 9.35, 18.64], [2.98, 11.73, 17.37], [1.62, 6.5, 28.64], [1.14, 8.87, 27.09], [1.62, 6.5, 25.31], [1.14, 8.87, 23.62], [1.62, 6.5, 21.96], [1.17, 8.87, 20.39], [1.67, 6.5, 18.63], [1.25, 8.88, 17.35], [11.1, 8.39, 28.64], [10.62, 10.76, 27.09], [11.1, 8.4, 25.31], [10.62, 10.77, 23.62], [11.1, 8.4, 21.96], [10.62, 10.77, 20.4], [11.16, 8.39, 18.66], [10.62, 10.76, 17.37], [8.25, 10.29, 28.64], [7.78, 0.34, 27.09], [8.26, 10.29, 25.31], [7.78, 0.34, 23.62], [8.25, 10.29, 21.96], [7.76, 0.34, 20.39], [8.27, 10.29, 18.62], [7.68, 0.33, 17.35], [5.41, 12.18, 28.64], [4.93, 2.23, 27.09], [5.41, 12.19, 25.31], [4.94, 2.24, 23.62], [5.41, 12.19, 21.96], [4.91, 2.24, 20.38], [5.37, 12.19, 18.64], [4.82, 2.18, 17.34], [0.67, 11.24, 28.64], [0.2, 1.28, 27.09], [0.67, 11.24, 25.31], [0.2, 1.29, 23.62], [0.67, 11.24, 21.96], [0.17, 1.29, 20.39], [0.65, 11.24, 18.62], [0.07, 1.27, 17.34], [10.15, 0.81, 28.64], [9.67, 3.18, 27.09], [10.15, 0.82, 25.31], [9.67, 3.18, 23.62], [10.15, 0.81, 21.96], [9.66, 3.19, 20.38], [10.09, 0.81, 18.66], [9.59, 3.13, 17.33]], "largest_force_eV_per_A": 0.024}, "notes_on_the_results": {"warnings": ["The joined cell has rearranged, moving an atom of Cs in Cs by 3.7 Å, and another search could end elsewhere."]}, "run_times": ["structure search with the learned potential PET-MAD and D3 (120 atoms): 228 s on 16 vCPUs (AMD EPYC).", "r²SCAN+rVV10 relaxation of a slab in our DFT code, 2 runs (16 to 120 atoms): 104 to 12,668 s each on 16 vCPUs (Intel Xeon).", "r²SCAN+rVV10 single point of a slab in our DFT code (120 atoms): 5,806 s on 60 vCPUs (Intel Xeon).", "r²SCAN+rVV10 single point of a slab in our DFT code (16 atoms): 284 s on 16 vCPUs (Intel Xeon).", "r²SCAN+rVV10 relaxation of a slab in our DFT code, 3 runs (104 to 120 atoms): 186 to 743 s each on 16 vCPUs (Intel Xeon).", "r²SCAN+rVV10 single point of a slab in our DFT code, 2 runs (104 atoms): 134 to 547 s each on 16 vCPUs (AMD EPYC, Intel Xeon).", "r²SCAN+rVV10 single point of a slab in our DFT code (120 atoms): 395 s on 60 vCPUs (AMD EPYC)."]}